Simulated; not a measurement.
{"formula": "Zr2VPt9", "space_group": "P4/mmm", "property": "Bader charges", "method": {"name": "r²SCAN, with Bader's analysis of the density", "program": "our DFT code", "known_error": "In our tests on over 100 crystals, our DFT code's and VASP's mean charges of an element differed by 0.01 e in the median, and by about 0.3 e at most, in perchlorates, where our DFT code's match a calculation with all the electrons."}, "notes": ["Sites are numbered by element in the order of the structure's list, and are given only where an element's atoms differ by 0.05 e or more.", "A Bader charge is not an oxidation state: in a salt it's usually smaller, and in an alloy it also counts how the atoms share the space.", "Our own script averages the atoms' charges, and gives any maximum of the density on a bond between two like atoms of a non-metal or metalloid to those atoms.", "Electrons between the atoms, as in an electride, count as an atom's unless the density has a maximum there.", "The values leave out spin–orbit coupling.", "The remaining notes are on the crystal's structure and ground state.", "r²SCAN can give a metal moments that are too large, or that the real one lacks, and can choose the wrong order."], "caution": "The crystal's structure or ground state is in some doubt; see the notes after the results.", "structure": {"cell": {"a": 3.988, "c": 11.943}, "sites": [["Zr", "2g", 0, 0, 0.3291], ["V", "1a", 0, 0, 0], ["Pt", "1c", 0.5, 0.5, 0], ["Pt", "2e", 0, 0.5, 0.5], ["Pt", "2h", 0.5, 0.5, 0.3311], ["Pt", "4i", 0, 0.5, 0.1615]], "relaxed_in": "r²SCAN", "starting_structure": "a calculated one from the Alexandria database"}, "values": {"mean_charges_e": {"Zr": 1.96, "V": 1.41, "Pt": -0.59}, "charges_of_unlike_sites_e": {"Pt1": -0.47, "Pt2": -0.63, "Pt3": -0.65, "Pt4": -0.57}, "mean_basin_volumes_Å3": {"Zr": 11.4, "V": 9.5, "Pt": 17.5}}, "ground_state": {"method": "r²SCAN", "program": "our DFT code", "energy_above_hull_meV_per_atom": 17, "magnetic_order": "ferromagnetic", "kind_of_order_is_decided_in_this_method": false}, "notes_on_the_results": {"notes": ["The remaining notes are on the crystal's structure and ground state.", "The magnetic order is undecided, since the lowest states are too close to rank with confidence."]}, "run_times": {"this_property": ["Our DFT code, r²SCAN single point with Bader charges (12 atoms, 648 k-points, spin-polarised): 29 s on 16 vCPUs (AMD EPYC)."]}}